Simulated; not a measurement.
{"series": "Added F atoms in amorphous In–Zn oxide (In:Zn = 2:1)", "what_changes": "the site", "about": "These values are gathered from the members' own records, and the series may have further members that aren't given here. A pair of members is compared in the methods that have both. The methods disagree on it if two put it in opposite orders, each by more than any stated margin, and it's otherwise too close to tell if one is within that margin. Signs are counted likewise. A percentage is null where the mean size is within the margin. Agreement between methods doesn't show that they're right.", "quantities": [{"quantity": "the formation energy at charge −1, in eV", "methods_and_checks": ["Plane-wave PAW DFT in our DFT code, in periodic amorphous cells of about 72 metal atoms that a learned potential quenched and r²SCAN relaxed. r²SCAN found the structures, and the hybrids are single points there. DD-PBE0 has 1/ε∞ of exact exchange, and HISS is a double range-separated hybrid. Each site is an O that was chosen at random, apart from its cell's others. \"HSE06, relaxed\" is no single point, but has each structure converged again in HSE06. At each charge DFT relaxed starting structures about the site. Where a first round of those gave a form of the wanted sort, with an even number of electrons, a learned potential proposed more. The lowest form of that sort was taken, which needn't be the lowest in the cell. Where hops were searched, it then settled, step by step, into any lower minimum that it reaches with its charge kept, either over less than 0.2 eV or, if that minimum is no hop away, by a way no higher than its lowest hop. The film wasn't annealed about it. Only the ion F⁻ was searched, between the film's atoms or in the place of an O that it pushes out. The first starts lay within about 3.5 Å of the chosen O, and were followed wherever they relaxed to. A formation energy has the Fermi level at the same method's conduction edge, counts F from ½F₂ at rest, and has Kumagai and Oba's correction for a charge's images. A site that has no such form, as one that traps nothing, has no value. At 30 sites of ten such defects in three compositions, r²SCAN's search was repeated with up to twice the starts and other random shakes. Of their 55 forms, 51 kept their energy within 0.05 eV. The other four differed by 0.3 to 0.5 eV (20 to 35% of r²SCAN's mean gap), two each way, so a search can miss a lower form. In cells four times as large, relaxed again in r²SCAN at the lower cutoff and with no new search, 55 formation energies moved by 0.13 eV, and 39 levels by 0.12 (root mean squares; both about 9% of that gap). Those of charged added O, of two holes and of two trapped electrons moved by up to 0.5. At the same structures, 16 r²SCAN levels differed in VASP by 0.04 eV, and 47 formation energies by 0.08 (root mean squares; 3 and 6% of that gap). No energy or level of this defect in an amorphous film was compared with a measurement, so those and their trends with composition are unchecked. In crystals, the enthalpies of making ZnF₂ and GaF₃ from their metals' oxides and F₂, with O₂ given off, were compared with measured ones, at 298 K and with r²SCAN's harmonic modes. HSE06's were 2.5% off (0.05 eV for each F; a root mean square), within our bar of 0.2 eV, r²SCAN's and DD-PBE0's 3%, and HISS's 6%. HSE06's gap of amorphous InGaZnO₄ is 21% under measured ones, and DD-PBE0's and HISS's are 8 to 9% over."], "members": [{"member": "cell 1, site 108", "note": "Its own metals are InZn2.", "r²SCAN": -2.88}, {"member": "cell 1, site 95", "note": "Its own metals are In3.", "r²SCAN": -3.09}, {"member": "cell 2, site 156", "note": "Its own metals are In2Zn. A form of it settled lower while its hops were searched.", "r²SCAN": -2.87}, {"member": "cell 2, site 93", "note": "Its own metals are In3.", "r²SCAN": -2.59}, {"member": "cell 3, site 109", "note": "Its own metals are In2Zn. A form of it settled lower while its hops were searched.", "r²SCAN": -3.08}, {"member": "cell 3, site 147", "note": "Its own metals are In2.", "r²SCAN": -3.25}, {"member": "cell 4, site 144", "note": "Its own metals are In2.", "r²SCAN": -3.26}, {"member": "cell 4, site 82", "note": "Its own metals are In2.", "r²SCAN": -2.68}, {"member": "cell 5, site 141", "note": "Its own metals are InZn2. A form of it settled lower while its hops were searched.", "r²SCAN": -3.02}, {"member": "cell 5, site 156", "note": "Its own metals are Zn3. A form of it settled lower while its hops were searched.", "r²SCAN": -2.79}, {"member": "cell 6, site 158", "note": "Its own metals are In2.", "r²SCAN": -2.4}, {"member": "cell 6, site 77", "note": "Its own metals are In2Zn. A form of it settled lower while its hops were searched.", "r²SCAN": -2.8}, {"member": "cell 7, site 121", "note": "Its own metals are InZn2. A form of it settled lower while its hops were searched.", "r²SCAN": -2.9}, {"member": "cell 7, site 147", "note": "Its own metals are InZn2.", "r²SCAN": -2.93}, {"member": "cell 8, site 105", "note": "Its own metals are InZn2. Its defect led to a lower form of the cell. A form of it settled lower while its hops were searched.", "r²SCAN": -3.23}, {"member": "cell 8, site 97", "note": "Its own metals are InZn. Its defect led to a lower form of the cell.", "r²SCAN": -3.47}], "agreement": {"margin": 0.05, "all methods": {"on_each_member's_sign": {"agree": 16, "disagree": 0}, "on_each_pair's_order": {"agree": 93, "disagree": 11, "too_close_to_tell": 16}}}}, {"quantity": "the barrier of the lowest hop found at charge −1 (F moves to another place), in eV"}]}